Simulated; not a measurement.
{"formula": "C11H10N4O3S2", "space_group": "P-1", "property": "spin–orbit splittings at the band edges", "method": {"name": "r²SCAN with spin–orbit coupling", "program": "dft", "known_error": "In our tests on 11 semiconductors with no atom heavier than tellurium, r²SCAN's split-off energies were typically 5% under the measured ones (in Carrier and Wei, arXiv:cond-mat/0403409), while its gaps are usually too narrow, and its spin splittings have had only one test against measurement (Sakano et al., arXiv:1205.3005)."}, "notes": ["The bands, and so the gap, were made self-consistent with spin–orbit coupling, with no atom moved.", "The crystal has an inversion, which with time reversal keeps every level twofold, so no band's spins are split.", "Coordinates of k are in the reciprocal axes of the conventional cell.", "The remaining notes are on the crystal's structure and ground state.", "In a crystal of molecules, the gap in r²SCAN+rVV10 was typically 35 to 45% narrower than by G₀W₀ in our tests."], "values": {"r²SCAN_gap_without_the_coupling_eV": 2.69, "r²SCAN_gap_with_the_coupling_eV": 2.69, "valence_top_at": "near k = (0.08, 0.15, 0.4)", "conduction_bottom_at": "near k = (0.08, −0.25, 0.08)", "valence_spin_splitting_meV": 0, "valence_spin_splitting_coefficient_α_eV_Å": 0, "conduction_spin_splitting_meV": 0, "conduction_spin_splitting_coefficient_α_eV_Å": 0}, "structure": {"cell": {"a": 7.005, "b": 8.427, "c": 10.959, "alpha": 97.98, "beta": 101.82, "gamma": 99.01}, "sites": [["C", "2i", 0.0127, 0.4141, 0.152], ["C", "2i", 0.2027, 0.355, 0.1406], ["C", "2i", 0.2182, 0.1664, 0.6089], ["C", "2i", 0.2362, 0.2202, 0.2155], ["C", "2i", 0.2395, 0.0615, 0.504], ["C", "2i", 0.2457, 0.098, 0.3844], ["C", "2i", 0.2598, 0.8952, 0.4959], ["C", "2i", 0.2735, 0.0817, 0.1441], ["C", "2i", 0.2716, 0.5889, 0.5384], ["C", "2i", 0.2898, 0.9436, 0.1944], ["C", "2i", 0.3832, 0.4917, 0.1707], ["H", "2i", 0.0245, 0.4625, 0.2513], ["H", "2i", 0.0074, 0.4867, 0.9005], ["H", "2i", 0.1153, 0.6857, 0.8807], ["H", "2i", 0.1492, 0.5451, 0.4557], ["H", "2i", 0.264, 0.5075, 0.6069], ["H", "2i", 0.3163, 0.8304, 0.1477], ["H", "2i", 0.3646, 0.5723, 0.1012], ["H", "2i", 0.3977, 0.5622, 0.2646], ["H", "2i", 0.4128, 0.5961, 0.5106], ["H", "2i", 0.5193, 0.4452, 0.1677], ["O", "2i", 0.1662, -0.0008, 0.8919], ["O", "2i", 0.1717, 0.2713, 0.0069], ["O", "2i", 0.4879, 0.182, 0.9914], ["N", "2i", 0.2006, 0.2526, 0.6965], ["N", "2i", 0.2271, 0.2323, 0.3347], ["N", "2i", 0.2718, 0.9535, 0.3148], ["N", "2i", 0.2806, 0.8307, 0.3822], ["S", "2i", 0.2522, 0.7859, 0.6171], ["S", "2i", 0.285, 0.1226, 0.9933]], "relaxed_in": "r²SCAN+rVV10", "starting_structure": "a measured one from the Crystallography Open Database"}, "ground_state": {"method": "r²SCAN+rVV10", "program": "dft", "energy_above_hull_meV_per_atom": 300, "magnetic_order": "none"}, "notes_on_the_results": {"notes": ["Without the coupling, neither edge is a threefold level that lies clear of the other bands, so no split-off energy is given.", "The remaining notes are on the crystal's structure and ground state.", "Its volume ends 7% smaller than in the measured structure from which it began. The calculation leaves out thermal and zero-point expansion."]}, "run_times": {"this_property": ["r²SCAN single point, 2 runs (60 atoms): 15 s (18 k-points) and 16 s (72 k-points) on 16 vCPUs.", "r²SCAN single point with band energies, 2 runs (60 atoms, 18 k-points): 20 s (bands at 37 k-points) and 22 s (bands at 81 k-points) on 16 vCPUs.", "r²SCAN+SOC single point with band energies (60 atoms, 18 k-points, with a search for the band edges over many further k-points): 54 s on 16 vCPUs (Intel Xeon).", "Together these used 34 vCPU-minutes."]}}